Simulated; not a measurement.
{"material": "P6₃/mmc NiSb(10-10) on I4/mcm Ta₅Si₃(101)", "family": "joints between two conductors", "design": {"substrate": "Ta5Si3", "film": "NiSb", "fit": 1}, "method": "One abrupt interface between two stoichiometric slabs in vacuum, at 0 K, with the film strained to the substrate. Indices are on the axes of each space group's standard setting. Each crystal was relaxed beforehand in r²SCAN+rVV10 in VASP. The learned potential PET-MAD ranked its faces and endings, and with D3 chose the arrangement, and but for magnetic metals and some other magnets set the film's thinning and inner displacements and each slab's far face, which DFT holds as they are. r²SCAN+rVV10 in our DFT code (PAW, 480 eV, dipole correction) relaxed up to 6 Å on each side of the interface, and the same atoms of each slab alone, for up to three pairs of endings. The values are those of the pair with the highest work of separation less the cost of its two cuts, which is the potential's less what the bare slabs gain in DFT.", "check_against_measurements": {"summary": "The works were compared with published values for 30 pairs. The 6 pairs of solid elements, whose values rest on estimated surface energies, were 0.27 J/m² off (root mean square), but the 24 of a metal on a carbide, nitride or boride, mostly measured as liquid drops and then raised by 28% (the median by which the solid metals' calculated surface energies exceed their liquids' measured surface tensions), were 1.3 J/m² too high on average, and their differences hardly beat predicting none (1.15 against 1.26 J/m²). The work functions of 41 faces, nearly all of elements, were 0.31 eV off, and 0.11 eV too low on average. Works between other compounds, and the distance, are unchecked. About a fifth of the library was added after this comparison: most of its magnets, ordered alloys and semimetals, every crystal of over 24 atoms, and those with Pr, Nd or a noble gas.", "properties": {"work of separation": {"bar": "missed, with an error in a change of 1.18 J/m², against a bar of 0.45 and 1.44 for predicting no change", "least_change_taken_as_resolved": "1.45 J/m²"}, "contact potential": {"bar": "missed, with an error in a change of 0.41 eV, against a bar of 0.30 and 0.82 for predicting no change", "least_change_taken_as_resolved": "0.45 eV"}}}, "warnings": ["Nothing tests how far the two crystals would react in time, or whether this interface could be grown. Other faces, endings or oxygen contents can give very different values."], "caution": "Some of these results are doubtful; see the notes after them.", "substrate": {"formula": "Ta5Si3", "space_group": "I4/mcm", "lattice_lengths_A": [9.935, 9.935, 5.081], "face": "(101)", "cells_in_the_ending": 1, "outer_planes_before_relaxing": "Ta, Ta at 0.7 Å, TaSi at 1.2 Å, Ta₂Si at 1.5 Å", "on_the_relaxed_bare_face": "each element's outermost atom lies at a depth of 0.0 Å for Ta and 0.8 Å for Si", "bare_work_function_eV": 3.92}, "film": {"formula": "NiSb", "space_group": "P6_3/mmc", "lattice_lengths_A": [3.915, 3.915, 5.102], "face": "(10-10)", "cells_in_the_ending": 1, "outer_planes_before_relaxing": "Sb, Ni₂ at 1.1 Å, Sb at 2.3 Å", "on_the_relaxed_bare_face": "each element's outermost atom lies at a depth of 0.0 Å for Sb and 1.3 Å for Ni", "note": "The lattice lengths are the unstrained crystal's, and the bare levels the strained film's.", "bare_work_function_eV": 4.66}, "fit": "6 cells of NiSb(10-10) on 2 of Ta₅Si₃(101), with [0001] along [010], in 110.9 Å² and 192 atoms; the film is strained by −2.6% and −5.0% in the plane and +3.9% along its normal", "values": {"work_of_separation_J_per_m2": 2.59, "shortest_distance_across_A": 2.51, "contact_potential_eV": 0.74}, "standard_errors": {}, "definitions": {"work_of_separation_J_per_m2": "The energy to part the interface into two relaxed slabs, with the film still strained.", "shortest_distance_across_A": "The shortest distance between an atom of the substrate and one of the film.", "contact_potential_eV": "The film's work function less the substrate's, on the bare faces that join."}, "search": ["the learned potential PET-MAD, with D3's dispersion, relaxed 30 placings of 3 pairs of endings, and has a work of separation of 2.89 J/m² for this one", "Ta₅Si₃ ends, before relaxing and in one cell of its face, in Ta, Ta at 0.7 Å, TaSi at 1.2 Å, Ta₂Si at 1.5 Å", "NiSb ends, before relaxing and in one cell of its face, in Sb, Ni₂ at 1.1 Å, Sb at 2.3 Å"], "other_endings": ["in the same DFT with Ta₅Si₃ ending in Ta, TaSi at 0.5 Å, Ta₂Si at 0.8 Å, Si at 1.2 Å, which ranks 0.13 J/m² behind: contact potential +0.44 eV and work of separation 2.26 J/m², with a bare work function of 4.23 eV for Ta₅Si₃ and Ni–Si nearest across (its joined cell's furthest atom, of Ni, moved 2.30 Å; less sure, for a rearranged joined cell)", "in the same DFT with Ta₅Si₃ ending in TaSi, Ta₂Si at 0.4 Å, Si at 0.8 Å, Ta at 1.2 Å, which ranks 0.37 J/m² behind: contact potential +0.45 eV and work of separation 2.22 J/m², with a bare work function of 4.21 eV for Ta₅Si₃ and Ni–Si nearest across (its joined cell's furthest atom, of Ni, moved 1.24 Å; less sure, for a rearranged joined cell)"], "bonding": "shortest distance across 2.51 Å (Ni–Ta, the film's atom first); contacts within 1.17 times their covalent radii and 0.7 Å of both atoms' shortest: Ni–Ta 9.9 per nm² at 2.51–3.35 Å, Sb–Si 1.8 per nm² at 2.68–2.70 Å, Sb–Ta 15.3 per nm² at 2.70–3.35 Å", "structure": {"cell_A": [[-6.606, 7.42, 0.0], [-8.334, -7.42, 0.0], [0.0, 0.0, 40.32]], "symbols": "Si Ta Ta Si Ta Si Ta Ta Si Ta Ta Si Ta Si Ta Ta Si Ta Ta Si Ta Si Ta Ta Si Ta Ta Si Ta Si Ta Ta Si Ta Ta Si Ta Si Ta Ta Si Ta Ta Si Ta Si Ta Ta Si Ta Ta Si Ta Si Ta Ta Si Ta Ta Si Ta Si Ta Ta Si Ta Ta Si Ta Si Ta Ta Si Ta Ta Si Ta Si Ta Ta Si Ta Ta Si Ta Si Ta Ta Si Ta Ta Si Ta Si Ta Ta Sb Ni Ni Sb Sb Ni Ni Sb Sb Ni Ni Sb Sb Ni Ni Sb Sb Ni Ni Sb Sb Ni Ni Sb Sb Ni Ni Sb Sb Ni Ni Sb Sb Ni Ni Sb Sb Ni Ni Sb Sb Ni Ni Sb Sb Ni Ni Sb Sb Ni Ni Sb Sb Ni Ni Sb Sb Ni Ni Sb Sb Ni Ni Sb Sb Ni Ni Sb Sb Ni Ni Sb Sb Ni Ni Sb Sb Ni Ni Sb Sb Ni Ni Sb Sb Ni Ni Sb Sb Ni Ni Sb Sb Ni Ni Sb", "substrate_atoms": 96, "positions_from_the_learned_potential_A": [[-4.36, 0.62, 6.77], [-9.78, -1.01, 7.01], [-6.94, 0.59, 6.88], [-11.11, -3.29, 6.92], [-5.21, 3.03, 7.29], [-6.53, 5.33, 7.28], [-2.16, 1.69, 7.76], [-12.48, -1.5, 8.31], [-8.18, -5.13, 8.86], [-9.52, -2.87, 9.09], [-7.73, -0.25, 9.16], [-3.56, 3.46, 9.21], [-4.96, 1.21, 9.41], [-10.38, -0.43, 9.61], [-5.95, 4.25, 9.97], [-2.06, 1.86, 10.68], [-13.46, -0.89, 11.06], [-11.39, -2.49, 11.33], [-8.6, -1.02, 11.45], [-4.44, 2.7, 11.47], [-6.83, 1.57, 11.59], [-9.05, -3.6, 11.84], [-3.92, 0.23, 12.24], [-5.84, 4.38, 12.92], [-1.58, 0.8, 13.33], [-2.93, 3.04, 13.58], [-9.48, -1.79, 13.71], [-5.31, 1.92, 13.71], [-14.17, -0.31, 13.85], [-12.08, -1.91, 14.1], [-8.57, -4.68, 14.46], [-3.79, 0.38, 15.17], [-6.89, 5.01, 15.65], [-4.78, 3.43, 15.8], [-10.35, -2.58, 15.99], [-6.17, 1.21, 15.95], [-1.09, 0.05, 16.12], [-2.5, 2.28, 16.44], [-13.11, -1.23, 16.7], [-8.47, -4.54, 17.36], [-10.71, -0.69, 17.75], [-4.68, 1.52, 18.07], [-11.16, -3.3, 18.37], [-7.08, 0.37, 18.08], [-8.35, -1.81, 18.1], [-5.42, 4.15, 18.37], [-2.03, 1.28, 19.03], [-12.77, -1.08, 19.52], [-11.83, 0.62, 6.77], [-2.31, -1.01, 7.01], [-7.8, -6.83, 6.88], [-10.25, 4.13, 6.92], [-6.08, -4.39, 7.29], [-7.39, -2.09, 7.28], [-9.63, 1.69, 7.76], [-5.01, -1.5, 8.31], [-7.32, 2.29, 8.86], [-8.66, 4.55, 9.09], [-6.87, 7.17, 9.16], [-11.03, 3.46, 9.21], [-12.43, 1.21, 9.41], [-2.91, -0.43, 9.61], [-6.82, -3.17, 9.97], [-9.53, 1.86, 10.68], [-5.99, -0.89, 11.06], [-3.92, -2.49, 11.33], [-7.73, 6.4, 11.45], [-5.31, -4.72, 11.47], [-7.69, -5.85, 11.59], [-8.18, 3.82, 11.84], [-11.39, 0.23, 12.24], [-6.7, -3.04, 12.92], [-9.05, 0.8, 13.33], [-10.4, 3.04, 13.58], [-2.01, -1.79, 13.71], [-6.17, -5.5, 13.71], [-6.7, -0.31, 13.85], [-4.6, -1.92, 14.12], [-7.7, 2.75, 14.51], [-11.26, 0.39, 15.17], [-7.73, -2.42, 15.54], [-5.63, -4.01, 15.78], [-2.88, -2.57, 16.08], [-7.07, -6.22, 15.91], [-8.56, 0.08, 15.99], [-9.91, 2.3, 16.44], [-5.62, -1.27, 16.68], [-7.55, 2.88, 17.52], [-3.3, -0.7, 17.84], [-12.11, 1.48, 17.92], [-10.42, 3.96, 18.48], [-7.88, -6.9, 18.21], [-7.54, 5.67, 18.4], [-6.37, -3.38, 18.34], [-9.38, 1.2, 19.08], [-5.64, -1.13, 19.59], [-11.99, -0.62, 33.55], [-4.23, 4.65, 32.25], [-5.85, 6.47, 32.25], [-1.48, -1.24, 31.18], [-5.04, 5.56, 30.03], [-5.6, 3.39, 28.84], [-7.26, 5.25, 28.84], [-0.09, -0.0, 27.62], [-11.99, -0.62, 26.56], [-4.22, 4.62, 25.39], [-5.87, 6.48, 25.35], [-1.48, -1.23, 24.12], [-5.03, 5.48, 23.11], [-11.24, -1.66, 21.74], [-12.85, 0.18, 21.92], [-0.16, 0.04, 20.78], [-8.68, -4.33, 33.55], [-0.93, 0.94, 32.25], [-2.55, 2.76, 32.25], [-4.78, 2.47, 31.18], [-1.74, 1.85, 30.03], [-2.3, -0.32, 28.84], [-3.96, 1.54, 28.84], [-3.39, 3.71, 27.62], [-8.69, -4.33, 26.56], [-0.89, 0.91, 25.39], [-2.56, 2.78, 25.34], [-4.77, 2.43, 24.18], [-1.7, 1.85, 23.14], [-7.77, -5.25, 21.97], [-9.55, -3.45, 21.95], [-3.41, 3.27, 20.88], [-6.43, 4.32, 33.55], [-7.01, 2.18, 32.25], [-8.63, 3.99, 32.25], [-4.26, -3.72, 31.18], [-7.82, 3.09, 30.03], [-8.38, 0.92, 28.84], [-10.04, 2.78, 28.84], [-2.87, -2.48, 27.62], [-6.43, 4.33, 26.56], [-7.01, 2.17, 25.37], [-8.68, 4.02, 25.33], [-4.27, -3.7, 24.0], [-7.87, 3.08, 23.05], [-5.59, 3.31, 22.04], [-7.22, 5.26, 21.88], [-2.78, -2.33, 20.7], [-3.13, 0.61, 33.55], [-3.71, -1.53, 32.25], [-5.33, 0.28, 32.25], [-7.56, -0.01, 31.18], [-4.52, -0.62, 30.03], [-5.08, -2.79, 28.84], [-6.74, -0.93, 28.84], [-6.17, 1.23, 27.62], [-3.13, 0.62, 26.56], [-3.72, -1.55, 25.28], [-5.36, 0.3, 25.35], [-7.59, 0.04, 24.1], [-4.53, -0.53, 23.0], [-2.38, -0.18, 21.88], [-4.33, 0.79, 20.64], [-6.65, 1.89, 20.29], [-9.21, 1.85, 33.55], [-9.79, -0.3, 32.25], [-11.41, 1.52, 32.25], [-7.03, -6.19, 31.18], [-10.6, 0.61, 30.03], [-11.16, -1.55, 28.84], [-12.82, 0.31, 28.84], [-5.64, -4.95, 27.62], [-9.21, 1.85, 26.56], [-9.78, -0.31, 25.33], [-11.4, 1.57, 25.31], [-7.02, -6.2, 24.16], [-10.62, 0.59, 22.99], [-8.46, 0.89, 21.73], [-10.01, 2.77, 21.63], [-12.18, 2.21, 20.56], [-5.91, -1.86, 33.55], [-6.49, -4.01, 32.25], [-8.11, -2.19, 32.25], [-10.34, -2.48, 31.18], [-7.29, -3.1, 30.03], [-7.86, -5.26, 28.84], [-9.51, -3.4, 28.84], [-8.95, -1.24, 27.62], [-5.91, -1.86, 26.56], [-6.46, -4.01, 25.33], [-8.11, -2.16, 25.31], [-10.35, -2.46, 24.13], [-7.27, -3.06, 23.0], [-5.14, -2.83, 21.62], [-6.67, -0.83, 21.85], [-8.89, -1.36, 20.7]], "relaxed_positions_A": [[-4.36, 0.62, 6.77], [-9.78, -1.01, 7.01], [-6.94, 0.59, 6.88], [-11.11, -3.29, 6.92], [-5.21, 3.03, 7.29], [-6.53, 5.33, 7.28], [-2.16, 1.69, 7.76], [-12.48, -1.5, 8.31], [-8.18, -5.13, 8.86], [-9.52, -2.87, 9.09], [-7.73, -0.25, 9.16], [-3.56, 3.46, 9.21], [-4.96, 1.21, 9.41], [-10.38, -0.43, 9.61], [-5.95, 4.25, 9.97], [-2.06, 1.86, 10.68], [-13.46, -0.89, 11.06], [-11.39, -2.49, 11.33], [-8.6, -1.02, 11.45], [-4.44, 2.7, 11.47], [-6.83, 1.57, 11.59], [-9.05, -3.6, 11.84], [-3.92, 0.23, 12.24], [-5.84, 4.38, 12.92], [-1.58, 0.8, 13.33], [-2.93, 3.04, 13.58], [-9.48, -1.79, 13.71], [-5.31, 1.92, 13.71], [-14.17, -0.31, 13.85], [-12.09, -1.92, 14.11], [-8.56, -4.68, 14.47], [-3.78, 0.37, 15.17], [-6.88, 5.01, 15.64], [-4.76, 3.42, 15.81], [-10.35, -2.59, 16.02], [-6.17, 1.19, 15.97], [-1.08, 0.05, 16.11], [-2.49, 2.27, 16.46], [-13.1, -1.25, 16.7], [-8.46, -4.55, 17.37], [-10.7, -0.67, 17.75], [-4.67, 1.55, 18.09], [-11.17, -3.32, 18.43], [-7.07, 0.38, 18.13], [-8.35, -1.8, 18.15], [-5.42, 4.15, 18.4], [-2.0, 1.26, 19.04], [-12.76, -1.04, 19.51], [-11.83, 0.62, 6.77], [-2.31, -1.01, 7.01], [-7.8, -6.83, 6.88], [-10.25, 4.13, 6.92], [-6.08, -4.39, 7.29], [-7.39, -2.09, 7.28], [-9.63, 1.69, 7.76], [-5.01, -1.5, 8.31], [-7.32, 2.29, 8.86], [-8.66, 4.55, 9.09], [-6.87, 7.17, 9.16], [-11.03, 3.46, 9.21], [-12.43, 1.21, 9.41], [-2.91, -0.43, 9.61], [-6.82, -3.17, 9.97], [-9.53, 1.86, 10.68], [-5.99, -0.89, 11.06], [-3.92, -2.49, 11.33], [-7.73, 6.4, 11.45], [-5.31, -4.72, 11.47], [-7.69, -5.85, 11.59], [-8.18, 3.82, 11.84], [-11.39, 0.23, 12.24], [-6.7, -3.04, 12.92], [-9.05, 0.8, 13.33], [-10.4, 3.04, 13.58], [-2.01, -1.79, 13.71], [-6.17, -5.5, 13.71], [-6.7, -0.31, 13.85], [-4.6, -1.93, 14.13], [-7.69, 2.75, 14.52], [-11.26, 0.37, 15.16], [-7.72, -2.41, 15.54], [-5.6, -4.02, 15.8], [-2.88, -2.58, 16.1], [-7.07, -6.24, 15.92], [-8.55, 0.08, 16.02], [-9.9, 2.29, 16.43], [-5.6, -1.27, 16.7], [-7.56, 2.87, 17.53], [-3.27, -0.67, 17.81], [-12.11, 1.49, 17.95], [-10.42, 3.91, 18.52], [-7.88, -6.9, 18.25], [-7.52, 5.71, 18.39], [-6.35, -3.39, 18.36], [-9.37, 1.25, 19.11], [-5.68, -1.19, 19.62], [-11.98, -0.6, 33.62], [-4.23, 4.67, 32.32], [-5.85, 6.49, 32.32], [-1.47, -1.22, 31.25], [-5.04, 5.58, 30.1], [-5.6, 3.42, 28.91], [-7.25, 5.28, 28.91], [-0.08, 0.02, 27.68], [-11.98, -0.6, 26.63], [-4.22, 4.64, 25.44], [-5.85, 6.51, 25.39], [-1.46, -1.23, 24.19], [-5.04, 5.52, 23.15], [-11.28, -1.68, 21.72], [-12.84, 0.21, 21.96], [-0.15, 0.06, 20.82], [-8.68, -4.31, 33.62], [-0.92, 0.96, 32.32], [-2.54, 2.78, 32.32], [-4.77, 2.49, 31.25], [-1.73, 1.87, 30.1], [-2.29, -0.29, 28.91], [-3.95, 1.57, 28.91], [-3.39, 3.73, 27.68], [-8.68, -4.31, 26.63], [-0.87, 0.93, 25.47], [-2.56, 2.8, 25.4], [-4.77, 2.45, 24.21], [-1.66, 1.86, 23.23], [-7.74, -5.22, 21.99], [-9.56, -3.44, 21.98], [-3.4, 3.16, 20.93], [-6.42, 4.34, 33.62], [-7.0, 2.2, 32.32], [-8.62, 4.02, 32.32], [-4.25, -3.69, 31.25], [-7.81, 3.11, 30.1], [-8.38, 0.94, 28.91], [-10.03, 2.8, 28.91], [-2.86, -2.46, 27.68], [-6.43, 4.35, 26.63], [-6.99, 2.2, 25.42], [-8.67, 4.02, 25.36], [-4.25, -3.69, 24.04], [-7.87, 3.1, 23.07], [-5.59, 3.36, 22.07], [-7.23, 5.28, 21.92], [-2.83, -2.16, 20.66], [-3.12, 0.63, 33.62], [-3.7, -1.51, 32.32], [-5.32, 0.31, 32.32], [-7.55, 0.02, 31.25], [-4.51, -0.6, 30.1], [-5.07, -2.77, 28.91], [-6.73, -0.91, 28.91], [-6.16, 1.25, 27.68], [-3.12, 0.64, 26.63], [-3.71, -1.55, 25.36], [-5.36, 0.31, 25.42], [-7.58, 0.08, 24.13], [-4.52, -0.5, 23.09], [-2.32, -0.19, 22.03], [-4.17, 0.63, 20.64], [-6.53, 1.74, 20.41], [-9.2, 1.87, 33.62], [-9.78, -0.28, 32.32], [-11.4, 1.54, 32.32], [-7.03, -6.17, 31.25], [-10.59, 0.64, 30.1], [-11.15, -1.53, 28.91], [-12.81, 0.33, 28.91], [-5.64, -4.93, 27.68], [-9.2, 1.87, 26.63], [-9.78, -0.29, 25.37], [-11.39, 1.6, 25.38], [-7.01, -6.16, 24.19], [-10.62, 0.63, 23.03], [-8.48, 0.91, 21.77], [-9.97, 2.84, 21.59], [-12.17, 2.3, 20.6], [-5.9, -1.84, 33.62], [-6.48, -3.99, 32.32], [-8.1, -2.17, 32.32], [-10.33, -2.46, 31.25], [-7.29, -3.07, 30.1], [-7.85, -5.24, 28.91], [-9.51, -3.38, 28.91], [-8.94, -1.22, 27.68], [-5.9, -1.84, 26.63], [-6.45, -3.98, 25.37], [-8.12, -2.13, 25.35], [-10.38, -2.43, 24.15], [-7.29, -3.01, 23.04], [-5.11, -2.79, 21.77], [-6.65, -0.78, 21.9], [-8.93, -1.33, 20.74]], "largest_force_eV_per_A": 0.047}, "notes_on_the_results": {"warnings": ["The joined cell has rearranged, moving an atom of Ni in NiSb by 1.6 Å, and another search could end elsewhere."]}, "run_times": ["structure search with the learned potential PET-MAD and D3 (192 atoms): 575 s on 16 vCPUs (AMD EPYC).", "r²SCAN+rVV10 relaxation of a slab in our DFT code, 7 runs (96 to 192 atoms): 72 to 1,597 s each on 16 vCPUs (AMD EPYC, Intel Xeon).", "r²SCAN+rVV10 single point of a slab in our DFT code, 3 runs (192 atoms): 522 to 659 s each on 60 vCPUs (AMD EPYC, Intel Xeon).", "r²SCAN+rVV10 single point of a slab in our DFT code, 4 runs (96 atoms): 74 to 307 s each on 16 vCPUs (AMD EPYC, Intel Xeon)."]}